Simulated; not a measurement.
{"fragment": "O", "formula": "O", "face": "Mo(111)", "about": "Part of a network of reactions for the thermal atomic layer deposition of Mo on itself. The slab was cut from the crystal at rev-vdW-DF2's lattice (a = 3.149 Å), and is 9.7 Å thick, with its lowest 50% of atoms held. In rev-vdW-DF2 its surface energy is 8% above that of the lowest face that was tried, (110). In rev-vdW-DF2's tests of this slab with Cl, CO and an adatom, a finer k-mesh than the energies' moved an energy of adsorption by up to 0.03 eV (1.5%), a wider cell (where the site was the same) by 0.010 eV (0.6%), and more held layers by 0.06 eV (3.7%), where the percentages are of those energies' mean size.", "method": "Plane-wave PAW DFT. rev-vdW-DF2 made the structures and vibrations, from starts that learned potentials proposed, and r²SCAN+rVV10, optB88-vdW and RPBE are single points on those structures. optB88-vdW is close kin to rev-vdW-DF2, so their agreement shows little, and RPBE has no dispersion, so it binds large fragments too weakly. A star marks what is adsorbed. Each fragment is alone in its cell on a clean face, where a film that grows is crowded and rough. Energies are electronic, with no zero-point energy unless they say so. The slab is Mo84, with its lowest 42 atoms held, in a cell of 1.20 nm² by 25 Å, with a dipole correction. Its k-mesh is 2×2 shifted for structures and 3×3 shifted for energies, which are extrapolated from a Gaussian smearing of 0.2 eV. Each energy had a search for lower electronic states. rev-vdW-DF2's also tested for a magnet, and the other methods have spin only where it found one. Free molecules and solids were relaxed in rev-vdW-DF2 too, in cells and meshes of their own, and each method has one cutoff for them and the slab. Atoms count as bonded within 1.22 times the sum of their covalent radii plus 0.1 Å, and hollows of different stacking aren't told apart. Wavenumbers are with the slab held still, so by the reduced mass the stretch of a bond to one of its atoms is too low, by up to about half where that atom is much the lighter.", "search": "The learned potential PET-MAD relaxed 32 starts, which were made by docking it at random sites. Another learned potential relaxed 48 more starts. DFT relaxed 3 of the proposed structures.", "known_errors": ["Against 9 binding energies of H, O and small molecules on Ru, Rh and Ir, derived from measurements, the mean absolute error was 0.33 eV (29% of the mean size) in rev-vdW-DF2, 0.49 (43%) in r²SCAN+rVV10, 0.33 (29%) in optB88-vdW and 0.29 (25%) in RPBE. In rev-vdW-DF2, all of them were too strong. RPBE's error is mostly that of NH₃ and two alkanes, which it binds too weakly or not at all. In rev-vdW-DF2, 7 differences between them of over 0.2 eV (0.61 on average) were 25% off, and 100% had the right sign. So rev-vdW-DF2 missed our pass mark (0.2 eV and 25%, with differences under 50% off and 85% right in sign). Trends between faces are barely tested. No measured case had a halogen, a precursor or a large ligand, or was on Mo or a compound.", "A random 75 early fragments were searched again, about three times as hard and from another seed. In rev-vdW-DF2 that found a state over 0.1 eV lower (3% of a mean formation energy) in 6 of them, by at most 0.8 eV. The larger ones among them had had about 50 to 65 starts on PET-MAD, where later ones have 112."], "formation_energy_eV": {"reaction": "H2O(g) → O* + H2(g)", "rev-vdW-DF2": -1.33, "r²SCAN+rVV10": -1.38, "optB88-vdW": -1.39, "RPBE": -0.82, "range": "0.57 eV, 46% of their mean size (0.06 eV without RPBE)", "signs": "agree"}, "in_rev-vdW-DF2": {"bonded": "O to 4 Mo", "bonds_to_the_slab_Å": {"O1–Mo(s)": [2.03, 2.16, 2.2, 2.2]}, "bader_charge_e": -1.13, "work_function_eV": {"clean": 4.27, "with_it": 4.26}, "d_band_centre_of_the_bonded_atoms_when_clean_eV": -0.17, "largest_move_of_a_slab_atom_Å": 0.18, "wavenumbers_cm-1": "281 319 473", "poses_and_their_eV_above_it_on_the_structures_mesh": [["O to 4 Mo", 0.0], ["O to 2 Mo", 0.24], ["O to 1 Mo", 0.62]], "structure_Å": "O1 0.00 0.00 0.47; Mo(s) -0.37 1.08 -1.36; Mo(s) 0.54 -1.56 -0.72; Mo(s) 2.07 0.60 0.01; Mo(s) -1.99 -0.81 0.01"}, "run_times": ["a search for a fragment's poses with the learned potential PET-MAD (85 atoms): 51 s on 16 vCPUs (AMD EPYC).", "relaxations with a learned potential, and not DFT (85 atoms): 4 s on one shared H100.", "rev-vdW-DF2 relaxation of a slab, 4 runs (84 to 85 atoms): 71 to 175 s each on 16 vCPUs (Intel Xeon).", "rev-vdW-DF2 single point on a slab, with a search for lower electronic states, 3 runs (84 to 85 atoms): 55 to 929 s each on 16 vCPUs (AMD EPYC, Intel Xeon).", "r²SCAN+rVV10 single point on a slab, with a search for lower electronic states, 2 runs (84 to 85 atoms): 183 to 308 s each on 16 vCPUs (AMD EPYC, Intel Xeon).", "optB88-vdW single point on a slab, with a search for lower electronic states, 2 runs (84 to 85 atoms): 81 to 135 s each on 16 vCPUs (Intel Xeon).", "RPBE single point on a slab, with a search for lower electronic states, 2 runs (84 to 85 atoms): 91 to 168 s each on 16 vCPUs (Intel Xeon).", "rev-vdW-DF2 force constants of an adsorbate by finite differences in the DFT code (85 atoms): 240 s on 16 vCPUs (Intel Xeon)."]}